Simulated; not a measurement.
{"formula": "CsNaNpBr6", "space_group": "P-31c", "property": "relaxed structure and formation energy", "method": {"name": "r²SCAN+rVV10", "program": "dft", "known_error": "On compounds of Pa to Cm in our tests, with or without rVV10, it missed over 50 measured formation enthalpies by 0.07 to 0.08 eV per atom and 147 volumes by 2.2% on average."}, "notes": ["A learned potential took the relaxation's first steps, and DFT finished it. No distortion of lower symmetry was looked for, except any that an order of spins or orbitals brings, so the crystal may be unstable against one.", "The values with spin–orbit coupling rest on a further run, with no atom moved and the spins started along c. All the others leave it out. With Pa to Cm we haven't tested the coupling's effect on the formation energy against measurement, and it can differ much between functionals and between programs.", "The hull is built from a list of measured and predicted phases of these elements, in the same method. Most of those were relaxed by a learned potential and then loosely by DFT, which in a few left the potential's cell as it was.", "In our tests the cohesive energies of Th to Cm missed by up to 1 eV per atom.", "The formation energy is relative to bcc Cs, bcc Na, α-Np and solid Br₂.", "Our list of phases has no other structure of this formula, so none was compared.", "A partly filled 5f shell has several states in r²SCAN, and a calculation can end in one that is up to 0.1 eV per atom above the lowest, with another gap and another ranking of the magnetic orders.", "The moments on neptunium are the spins alone, without the orbital moment, which opposes the spin and is usually as large or larger. The real moments on neptunium, and their order, may be quite different, or they may vanish.", "Neptunium has no stable isotope, so this crystal is radioactive.", "With spin–orbit coupling a gap in r²SCAN+rVV10 is usually too narrow, so it needn't be nearer the real one than the gap without.", "r²SCAN+rVV10 can choose the wrong magnetic order, or give one to a crystal that really has none."], "caution": "Some of these results are doubtful; see the notes after them.", "values": {"formation_energy_eV_per_atom": -1.776, "energy_above_hull_meV_per_atom": 47, "cohesive_energy_eV_per_atom": 3.52, "band_gap_eV": 1.73, "gap_is_direct": true, "least_direct_gap_eV": 1.73, "density_g_per_cm3": 3.92, "volume_Å3_per_atom": 41.08, "magnetic_order": "ferromagnetic", "kind_of_order_is_decided_in_this_method": false, "net_moment_μB_per_formula_unit": 3.0, "formation_energy_with_spin_orbit_eV_per_atom": -1.772, "band_gap_with_spin_orbit_eV": 1.54, "dimensions_of_bonding": 3, "is_polar": false, "nearest_neighbours_Å": {"Np–Br": 2.77, "Na–Br": 2.92, "Cs–Br": 3.56}, "neighbours": {"Cs": "6 Br at 3.56 Å [CsBr₆ octahedron, angles 82 to 98°]", "Na": "6 Br at 2.92 Å [NaBr₆ octahedron, angles 81 to 95°]", "Np": "6 Br at 2.77 Å [NpBr₆ octahedron, angles 86 to 95°]", "Br": "1 Np at 2.77 Å, 1 Na at 2.92 Å and 1 Cs at 3.56 Å"}, "lowest_mixture_of_other_formulas": [{"formula": "Cs2NpBr6", "space_group": "Fm-3m", "share_of_atoms": 0.5, "formation_energy_eV_per_atom": -1.94, "structure_is_from": "the Materials Project"}, {"formula": "Na2NpBr6", "space_group": "P-3m1", "share_of_atoms": 0.5, "formation_energy_eV_per_atom": -1.706, "structure_is_by_analogy": true}], "energy_above_that_mixture_meV_per_atom": 47}, "structure": {"cell": {"a": 7.36, "c": 15.76}, "sites": [["Cs", "2b", 0, 0, 0], ["Na", "2c", "1/3", "2/3", 0.25], ["Np", "2d", "2/3", "1/3", 0.25], ["Br", "12i", 0.0161, 0.3741, 0.6476]], "relaxed_in": "r²SCAN+rVV10", "before_relaxation": {"source": "a calculated one from the Alexandria database", "space_group": "P-31c", "cell": {"a": 7.602, "c": 15.939}, "sites": [["Cs", "2b", 0, 0, 0], ["Na", "2c", "1/3", "2/3", 0.25], ["Np", "2d", "2/3", "1/3", 0.25], ["Br", "12i", 0.0233, 0.3818, 0.6485]]}}, "notes_on_the_results": {"notes": ["Through its 6 Br, Na shares edges with 3 Np. Through its 6 Br, Np shares edges with 3 Na. That count leaves out Cs.", "The magnetic order is undecided, since the lowest states are too close to rank with confidence. The spins lie 7.4 Å or more apart and hardly couple, so they would be paramagnetic at all but the lowest temperatures.", "The gap depends on the order: in r²SCAN+rVV10 and on the same k-points, another state, with opposed spins and no net moment, has a gap that is 0.06 eV wider.", "The band gap is direct, at Γ. Both edges of the gap belong to the majority spin. r²SCAN puts the filled 5f levels of neptunium too high and the empty ones too low, so the real gap may be much wider than r²SCAN's, as it was by 1.5 to 2 eV in our tests of three dioxides."]}, "run_times": {"relaxation_and_ground_state": ["The learned potential PET-OMat, first guess at the structure, which DFT may not use (18 atoms): 10 s on 4 vCPUs (AMD EPYC).", "r²SCAN+rVV10 single point, 5 runs (18 atoms): from 27 s (12 k-points, spin-polarised, light settings) to 3.5 min (18 k-points, spin-polarised) on 4 vCPUs, summing to 5.8 min.", "r²SCAN+rVV10 single point, 5 runs (spin-polarised, light settings): from 31 s (18 atoms, 32 k-points) to 49 s (36 atoms, 6 k-points) on 16 vCPUs, summing to 3.3 min.", "r²SCAN+rVV10 relaxation, 3 runs (18 atoms, spin-polarised): from 67 s to 4.0 min (both of those: 75 k-points, 2 steps) on 16 vCPUs (Intel Xeon), summing to 7.7 min.", "r²SCAN+rVV10 single point with band energies, 3 runs (18 atoms, spin-polarised): from 31 s (75 k-points, bands at 22 k-points) to 49 s (12 k-points, bands at 11 k-points) on 16 vCPUs, summing to 1.9 min.", "r²SCAN+rVV10+SOC single point with band energies, 2 runs (18 atoms, 12 k-points): 5.0 min (bands at 11 k-points) and 8.2 min (with a search for the band edges over many further k-points) on 16 vCPUs.", "Together these used 7.3 vCPU-hours."]}}